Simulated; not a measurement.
{"step": "SiClI3* → SiClI2* + I*", "face": "TaSi₂(10-12)", "about": "Part of a network of reactions for the thermal atomic layer deposition of TaSi2 on itself. The slab was cut from the crystal at rev-vdW-DF2's lattice (a = 4.800, c = 6.586 Å), and is 7.6 Å thick, with its lowest 52% of atoms held and Si outermost. In rev-vdW-DF2 it had the lowest surface energy of 24 endings of 6 low-index faces that aren't polar, each in its smallest cell, at chemical potentials midway between those of the film's equilibria with its two neighbouring solids. In rev-vdW-DF2's tests of this slab with Cl, CO and an adatom, a finer k-mesh than the energies' moved an energy of adsorption by up to 0.009 eV (0.6%), a wider cell (where the site was the same) by 0.01 eV (0.7%), and more held layers by 0.06 eV (3.8%), where the percentages are of those energies' mean size.", "method": "Plane-wave PAW DFT in our DFT code. rev-vdW-DF2 made the structures and vibrations, from starts that learned potentials proposed, and r²SCAN+rVV10, optB88-vdW and RPBE are single points on those structures. optB88-vdW is close kin to rev-vdW-DF2, so their agreement shows little, and RPBE has no dispersion, so it binds large fragments too weakly. A star marks what is adsorbed. Each fragment is alone in its cell on a clean face, where a film that grows is crowded and rough. Energies are electronic, with no zero-point energy unless they say so. The slab is Ta27Si60, with its lowest 45 atoms held, in a cell of 1.53 nm² by 25 Å, with a dipole correction. Its k-mesh is 2×2 shifted for structures and 3×3 shifted for energies, which are extrapolated from a Gaussian smearing of 0.2 eV. Each energy had a search for lower electronic states. rev-vdW-DF2's also tested for a magnet, and the other methods have spin only where it found one. Wavenumbers are with the slab held still, so by the reduced mass the stretch of a bond to one of its atoms is too low, by up to about half where that atom is much the lighter. Reactants and products are each at their lowest found, and apart, from runs that aren't among those timed here. For a metal complex that any cycle doses, a whole silane, H2, O2, O3 and N2O, that is only among the forms in which it lands from the gas. Free molecules and solids were relaxed in rev-vdW-DF2 too, in cells and meshes of their own, and each method has one cutoff for them and the slab. Atoms count as bonded within 1.22 times the sum of their covalent radii plus 0.1 Å, and hollows of different stacking aren't told apart.", "search": "The learned potential PET-MAD began 18 scans and 40 guesses with the bonds half made, and refined the lowest, which it also tried at 24 other places. Another learned potential climbed from 32 copies of the lowest tops. DFT tried 3 of the lowest paths, and a lower one may exist. Moves between sites and conformers are taken to be faster than the step. One calculator jumped between all these structures, which is the likely cause of any warning on its trajectory's energy.", "known_errors": ["Against 15 barriers of small molecules on Ru, Rh, Ir and NiAl, derived from measurements (three are those of functionals that match molecular beams, one of them RPBE), the mean absolute error was 0.41 eV (46% of the mean size) in rev-vdW-DF2, 0.50 (55%) in r²SCAN+rVV10, 0.35 (39%) in optB88-vdW and 0.16 (18%) in RPBE. On average rev-vdW-DF2 put the 7 from the gas 0.56 eV (77%) too low, the 5 splittings on the surface 0.29 eV (31%) too low and the 3 recombinations 0.28 eV (22%) too high. In rev-vdW-DF2, 29 differences between them of over 0.2 eV (0.87 on average) were 58% off, and 86% had the right sign. So rev-vdW-DF2 missed our pass mark (0.2 eV and 25%, with differences under 50% off and 85% right in sign). RPBE met it. Trends between faces are barely tested. No measured case had a halogen, a precursor or a large ligand, or was on Mo or a silicide.", "A random 162 steps were searched again on PET-MAD alone, about three times as hard and from another seed. In rev-vdW-DF2 its top was over 0.1 eV lower (about 14% of a typical barrier) in 24, and that much higher in 11. Only 10 of the lower ones were converged saddles that lead to the products, and those were at most 0.5 eV lower.", "As a test of the program alone, VASP made r²SCAN+rVV10 single points on the same structures for 1099 steps of smaller fragments without spin. Its barriers differed from our DFT code's by a mean 0.004 eV (0.6% of their mean size), and by at most 0.03."], "outcome": "The top is a saddle that was converged on DFT's forces, with a negative curvature along its mode. DFT relaxations from its two sides gave the structures before and after it. Those could stop at 0.05 eV/Å, so either may be a shelf and no true minimum.", "top_above_the_reactants_eV": {"rev-vdW-DF2": 0.12, "r²SCAN+rVV10": 0.21, "optB88-vdW": 0.09, "RPBE": 0.12, "range": "0.12 eV, 89% of their mean size (0.12 eV without RPBE)"}, "top_above_the_free_molecule_eV": {"rev-vdW-DF2": -0.61, "r²SCAN+rVV10": -0.48, "optB88-vdW": -0.69, "RPBE": 0.56, "range": "1.25 eV, 214% of their mean size (0.21 eV without RPBE)", "signs": "differ, but only by RPBE's"}, "reaction_energy_eV": {"rev-vdW-DF2": -1.68, "r²SCAN+rVV10": -1.68, "optB88-vdW": -1.6, "RPBE": -1.2, "range": "0.48 eV, 31% of their mean size (0.08 eV without RPBE)", "signs": "agree"}, "rates": {"about": "By transition-state theory, at kT/h over the highest in free energy of the top and the two sides, with no tunnelling, diffusion or count of equivalent paths. Where two fragments meet, a constant is per site, and is to be multiplied by both coverages. The adsorbate's atoms vibrate harmonically on a rigid slab, with imaginary modes and those under 50 cm⁻¹ raised to that, which understates the entropy of what is loosely bound.", "°C": [200, 300, 400], "forward": {"rev-vdW-DF2_zero_point_change_to_the_top_eV": -0.01, "rev-vdW-DF2_prefactor_over_the_top_at_300_°C_per_s": "3.0e+12", "log10_rate_constant_per_s": {"rev-vdW-DF2": [11.3, 11.5, 11.7], "r²SCAN+rVV10": [10.3, 10.7, 11.0], "optB88-vdW": [11.6, 11.8, 11.9], "RPBE": [11.3, 11.5, 11.7], "range": [1.3, 1.1, 0.9], "range_without_RPBE": [1.3, 1.1, 0.9]}}, "backward": {"rev-vdW-DF2_zero_point_change_to_the_top_eV": 0.0, "rev-vdW-DF2_prefactor_over_the_top_at_300_°C_per_s": "5.3e+12", "log10_rate_constant_per_s": {"rev-vdW-DF2": [-6.5, -3.1, -0.7], "r²SCAN+rVV10": [-7.4, -3.9, -1.4], "optB88-vdW": [-5.3, -2.1, 0.1], "RPBE": [-1.3, 1.1, 2.9], "range": [6.1, 5.0, 4.3], "range_without_RPBE": [2.1, 1.8, 1.5]}}, "from_the_gas": {"about": "Of an ideal gas that is trapped at every collision, and then either leaves or takes this step, on 15 sites a nm².", "collisions_per_site_and_s_at_10_Pa": [3800.0, 3500.0, 3200.0], "log10_chance_per_collision": {"rev-vdW-DF2": [0.0, -0.2, -0.6], "r²SCAN+rVV10": [-0.4, -0.9, -1.4], "optB88-vdW": [0.0, 0.0, -0.2], "RPBE": [-11.3, -10.0, -9.1], "range": [11.3, 10.0, 8.9], "range_without_RPBE": [0.4, 0.9, 1.2]}}}, "in_rev-vdW-DF2": {"apart": {"SiClI3*": "I to 1 Si and 1 Ta", "SiClI2*": "Si to 1 Ta; I to 1 Si and 1 Ta", "I*": "I to 1 Si and 2 Ta"}, "along_the_path": {"before": {"eV_against_the_top_on_the_structures_mesh": 0.0, "parting_Si2–I5_Å": 2.64, "bonded": "I to 1 Si and 1 Ta"}, "top": {"eV_against_the_top_on_the_structures_mesh": 0.0, "parting_Si2–I5_Å": 2.77, "bonded": "I to 1 Si and 1 Ta"}, "after": {"eV_against_the_top_on_the_structures_mesh": -1.44, "parting_Si2–I5_Å": 3.79, "bonded": "Si to 1 Si; I to 1 Ta; I to 1 Si and 1 Ta"}}, "at_the_top": {"bonds_to_the_slab_Å": {"I5–Si(s)": [2.89], "I5–Ta(s)": [2.96]}, "own_bonds_Å": {"Cl1–Si2": 2.08, "Si2–I3": 2.49, "Si2–I4": 2.5, "Si2–I5": 2.77}, "bader_charge_e": -0.29, "bader_charges_e": {"Cl1": -0.72, "Si2": 1.45, "I3": -0.39, "I4": -0.39, "I5": -0.25}, "work_function_eV": {"clean": 4.94, "with_it": 5.13}, "d_band_centre_of_the_bonded_atoms_when_clean_eV": 0.61, "largest_move_of_a_slab_atom_Å": 0.16, "wavenumbers_cm-1": "25i 8 18 31 36 41 61 64 70 113 113 146 307 355 486", "structure_Å": "Cl1 0.00 0.00 5.06; Si2 -0.52 -0.88 3.25; I3 -0.12 -3.33 3.51; I4 -2.97 -0.43 2.98; I5 1.25 0.48 1.62; Ta(s) 1.60 -0.49 -1.16; Si(s) 2.53 2.07 -0.42"}}, "notes": ["SiClI3* is taken as it lands from the gas, with no full bond from its Si to the slab. A form with one may be much lower, and may be the one in which it lands on another face.", "In RPBE the reactant lies above the free molecule at this structure, so that method's rates here mean little."], "notes_on_the_results": {"doubts": ["I* moves an atom of the slab by 1.39 Å, so it doesn't simply lie on the face as that was cut."]}, "run_times": ["a search for a fragment's poses with the learned potential PET-MAD (92 atoms): 933 s on 16 vCPUs (AMD EPYC).", "a search for a step's saddles with the learned potential PET-MAD (92 atoms): 2,033 s on 16 vCPUs (AMD EPYC).", "rev-vdW-DF2 search for a saddle and its ends in our DFT code, with the learned potential PET-MAD choosing the steps, 2 runs (92 atoms): 1,537 to 3,326 s each on 16 vCPUs (AMD EPYC).", "rev-vdW-DF2 relaxation of a slab in our DFT code (87 atoms): 36 s on 16 vCPUs (AMD EPYC).", "rev-vdW-DF2 single point on a slab in our DFT code, with a search for lower electronic states, 3 runs (87 to 92 atoms): 24 to 417 s each on 16 vCPUs (AMD EPYC).", "r²SCAN+rVV10 single point on a slab in our DFT code, with a search for lower electronic states, 2 runs (87 to 92 atoms): 135 to 283 s each on 16 vCPUs (AMD EPYC).", "optB88-vdW single point on a slab in our DFT code, with a search for lower electronic states, 2 runs (87 to 92 atoms): 43 to 118 s each on 16 vCPUs (AMD EPYC).", "RPBE single point on a slab in our DFT code, with a search for lower electronic states, 2 runs (87 to 92 atoms): 48 to 94 s each on 16 vCPUs (AMD EPYC).", "searches for saddles and their ends with a learned potential, and not DFT (92 atoms): 26 s on one shared H100.", "rev-vdW-DF2 force constants of an adsorbate by finite differences in our DFT code (92 atoms): 738 s on 16 vCPUs (AMD EPYC)."]}